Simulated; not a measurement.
{"formula": "KTh2(PO4)3", "space_group": "C2/c", "property": "spin–orbit splittings at the band edges", "method": {"name": "r²SCAN with spin–orbit coupling", "program": "dft", "known_error": "In our tests on 11 semiconductors with no atom heavier than tellurium, r²SCAN's split-off energies were typically 5% under the measured ones (in Carrier and Wei, arXiv:cond-mat/0403409), while its gaps are usually too narrow, and its spin splittings have had only one test against measurement (Sakano et al., arXiv:1205.3005)."}, "notes": ["The bands, and so the gap, were made self-consistent with spin–orbit coupling, with no atom moved.", "The crystal has an inversion, which with time reversal keeps every level twofold, so no band's spins are split.", "Coordinates of k are in the reciprocal axes of the conventional cell.", "The remaining notes are on the crystal's structure and ground state.", "The gap in r²SCAN is typically 20 to 30% too narrow, by our tests."], "structure": {"cell": {"a": 17.691, "b": 6.862, "c": 8.155, "beta": 101.89}, "sites": [["K", "4e", 0, 0.0993, 0.25], ["Th", "8f", 0.1538, 0.4071, 0.0341], ["P", "4e", 0, 0.5995, 0.25], ["P", "8f", 0.1903, 0.0882, 0.6847], ["O", "8f", 0.0256, 0.2787, 0.9093], ["O", "8f", 0.0714, 0.4697, 0.2457], ["O", "8f", 0.1419, 0.0967, 0.1569], ["O", "8f", 0.154, 0.2534, 0.5713], ["O", "8f", 0.2027, 0.151, 0.8723], ["O", "8f", 0.2249, 0.4523, 0.3296]], "relaxed_in": "r²SCAN", "starting_structure": "a measured one from the Crystallography Open Database"}, "values": {"r²SCAN_gap_without_the_coupling_eV": 5.34, "r²SCAN_gap_with_the_coupling_eV": 5.34, "valence_top_at": "Γ", "conduction_bottom_at": "near k = (0.56, 0.06, −0.25)", "valence_spin_splitting_meV": 0, "valence_spin_splitting_coefficient_α_eV_Å": 0, "conduction_spin_splitting_meV": 0, "conduction_spin_splitting_coefficient_α_eV_Å": 0}, "ground_state": {"method": "r²SCAN", "program": "dft", "energy_above_hull_meV_per_atom": 0, "magnetic_order": "none"}, "notes_on_the_results": {"notes": ["Without the coupling, neither edge is a threefold level that lies clear of the other bands, so no split-off energy is given."]}, "run_times": {"this_property": ["r²SCAN+SOC single point with band energies (36 atoms, 30 k-points, with a search for the band edges over many further k-points): 44 s on 16 vCPUs (AMD EPYC)."]}}